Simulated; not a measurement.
{"formula": "In2AsP", "space_group": "R3m", "property": "surface energy and band edges", "of": {"face": "(0 0 0 1)", "terminations": ["P, with In at 0.81 Å beneath it as cut", "In, with As at 0.92 Å beneath it as cut"]}, "method": {"name": "r²SCAN+rVV10 on a slab", "program": "dft"}, "notes": ["The cut breaks 6.5 In–P (2.55 Å) bonds per nm², for the two new faces together.", "The slab's two sides differ, so its energy and stress are their means, and any pair of numbers is in the order of the terminations.", "The slab is bare and stoichiometric. A learned potential (PET-OMat) chose its cut."], "caution": "Some of these results are doubtful; see the notes after them.", "values": {"mean_surface_energy_J_per_m2": null, "ionisation_energy_eV": null, "electron_affinity_eV": null}, "structure": {"cell": {"a": 4.23, "c": 20.728}, "sites": [["In", "3a", 0, 0, 0], ["In", "3a", 0, 0, 0.4955], ["As", "3a", 0, 0, 0.6224], ["P", "3a", 0, 0, 0.1231]], "relaxed_in": "r²SCAN+rVV10", "starting_structure": "a calculated one from the Alexandria database", "slab": {"atoms": 24, "thickness_A": 20.7, "surface_cell": {"a": 4.23, "b": 7.33, "gamma": 90.0}}}, "ground_state": {"method": "r²SCAN+rVV10", "program": "dft", "energy_above_hull_meV_per_atom": 6, "magnetic_order": "none"}, "notes_on_the_results": {"notes": ["As cut, the slab seems to have an electric field inside, from a polar cut or from charge that passes between its sides, and it wasn't relaxed. Another termination of this face needn't have one. Such a field tilts a slab's levels, and makes its energy depend on its thickness. So its figures are unreliable, and none is given as a value.", "The remaining notes are on the crystal's structure and ground state.", "At its size, the gap in r²SCAN+rVV10 is typically 20 to 40% too narrow, by our tests, and can be under half the real one."], "on_the_method": {"known_error": "None applies, since it gives no value."}}, "run_times": {"this_property": ["The learned potential PET-OMat, first guess at the structure, which DFT may not use (4 atoms): 13 s on 4 vCPUs (AMD EPYC).", "The learned potential PET-OMat, screening and relaxations of candidate slabs, 5 runs (at most 128 atoms): from 31 s (1 face) to 3.4 min (12 faces) on 16 vCPUs (AMD EPYC), summing to 6.0 min.", "r²SCAN+rVV10 relaxation in a fixed cell, 4 runs (cell with vacuum): from 45 s (40 atoms, 16 k-points, 5 steps) to 55 s (40 atoms, 12 k-points, 5 steps) on 16 vCPUs (AMD EPYC), summing to 3.3 min.", "r²SCAN+rVV10 single point, 20 runs: from 16 s (12 atoms, 169 k-points, cell with vacuum) to 3.4 min (48 atoms, 56 k-points, cell with vacuum) on 16 vCPUs (AMD EPYC), summing to 19 min.", "r²SCAN+rVV10 single point, 11 runs: from 10 s (4 atoms, 256 k-points) to 82 s (4 atoms, 1,872 k-points) on 4 vCPUs (AMD EPYC), summing to 5.3 min.", "r²SCAN+rVV10 single point with band energies, 2 runs (40 atoms, cell with vacuum): 59 s (16 k-points, bands at 20 k-points) and 64 s (21 k-points, bands at 21 k-points) on 16 vCPUs (AMD EPYC).", "r²SCAN+rVV10 single point with band energies (4 atoms, 196 k-points, bands at 1 k-point): 6 s on 4 vCPUs (AMD EPYC).", "HSE06 single point with band energies (4 atoms, 196 k-points, bands at 2 k-points): 22 s on 16 vCPUs (AMD EPYC).", "HSE06 single point, 2 runs (28 atoms, cell with vacuum): 5.5 min (9 k-points) and 12 min (8 k-points) on 16 vCPUs (AMD EPYC).", "Together these used 13 vCPU-hours.", "These runs were for 8 cuts of its faces together."]}}